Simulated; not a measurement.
{"formula": "PbMgSn2Cl8", "space_group": "P2/m", "property": "band gap", "method": {"name": "HSE06, without phonons or spin–orbit coupling, but for the values that name the coupling", "program": "dft", "known_error": "In our tests on ten halides of Tl or Pb, HSE06 without spin–orbit coupling missed the measured gap by 0.3 eV on average, either way."}, "notes": ["HSE06's band edges were sought on its k-mesh, at points where the ground state's bands lie at or near their edges, and where its own levels pointed to a narrower gap. So a place that symmetry doesn't fix is usually taken from those bands, and is only rough.", "The change that spin–orbit coupling makes to the gap is from HSE06 made self-consistent with it.", "In our tests on five halides of Tl or Pb, HSE06's gap with the coupling was 0.4 to 1.0 eV narrower than the measured one.", "Coordinates of k are in the reciprocal axes of the conventional cell."], "structure": {"cell": {"a": 6.255, "b": 8.284, "c": 6.499, "beta": 90.34}, "sites": [["Pb", "1a", 0, 0, 0], ["Mg", "1b", 0, 0.5, 0], ["Sn", "2l", 0.5, 0.2644, 0.5], ["Cl", "2m", 0.2564, 0, 0.6369], ["Cl", "2n", 0.2241, 0.5, 0.6775], ["Cl", "4o", 0.2354, 0.279, 0.1436]], "relaxed_in": "r²SCAN+rVV10", "starting_structure": "a calculated one from the Alexandria database"}, "values": {"band_gap_eV": 3.65, "gap_type": "indirect", "valence_top_at": "zone-boundary point k = (0.5, 0, 0)", "conduction_bottom_at": "near k = (0.19, 0.5, 0.24)", "least_direct_gap_eV": 3.78, "least_direct_gap_at": "zone-boundary point k = (0.5, 0, 0)", "band_gap_with_spin_orbit_eV": 3.21, "gap_type_with_spin_orbit": "direct, or nearly so", "least_direct_gap_with_spin_orbit_eV": 3.21}, "ground_state": {"method": "r²SCAN+rVV10", "program": "dft", "energy_above_hull_meV_per_atom": 77, "band_gap_eV": 3.13, "band_gap_with_spin_orbit_eV": 2.65, "magnetic_order": "none"}, "run_times": {"this_property": ["HSE06 single point with band energies, 2 runs (12 atoms): 7 s (12 k-points, bands at 2 k-points) and 9 s (20 k-points, bands at 9 k-points) on 16 vCPUs.", "HSE06+SOC single point with band energies (12 atoms, 12 k-points, bands at 2 k-points): 37 s on 16 vCPUs (Intel Xeon).", "Together these used 14 vCPU-minutes."]}}